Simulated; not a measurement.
{"formula": "NaAlSiO4", "space_group": "Pca2_1", "property": "self-trapping of a carrier as a small polaron", "of": {"carrier": "electron"}, "method": {"name": "r²SCAN supercell at one k-point, searched from several distortions in PBEsol, with the carrier's self-interaction avoided by taking its energy from an orbital of the distorted, neutral cell and its forces from a run with a twentieth of it", "program": "VASP 6.6.1, with our DFT code for the permittivities", "known_error": "In 34 cases in oxides and halides, of which only three were free holes, it agreed with measurement on whether a carrier traps itself."}, "notes": ["A starting distortion around a single atom was calculated for Na, and for no other element.", "Only a few of the crystal's bonds and sites were distorted, so a trap elsewhere isn't ruled out.", "The remaining notes are on the crystal's structure and ground state.", "The gap in r²SCAN is typically 20 to 30% too narrow, by our tests."], "structure": {"cell": {"a": 10.259, "b": 5.16, "c": 13.999}, "sites": [["Na", "4a", 0.0243, 0.0487, 0], ["Na", "4a", 0.2123, 0.5582, 0.2476], ["Al", "4a", 0.0274, 0.9404, 0.7491], ["Al", "4a", 0.2203, 0.5472, -0.003], ["Si", "4a", 0.0312, 0.4412, 0.6224], ["Si", "4a", 0.2225, 0.0468, 0.3741], ["O", "4a", 0.0024, 0.856, 0.1515], ["O", "4a", -0.0075, 0.6241, 0.7124], ["O", "4a", 0.0575, 0.4882, 0.0296], ["O", "4a", 0.0708, 0.9875, 0.3482], ["O", "4a", 0.1837, 0.483, 0.5975], ["O", "4a", 0.1908, 0.9628, 0.7825], ["O", "4a", 0.2632, 0.8754, 0.4667], ["O", "4a", 0.2444, 0.3517, 0.3979]], "relaxed_in": "r²SCAN", "starting_structure": "a measured one from the Crystallography Open Database"}, "values": {"trapping_energy_eV": 0.0}, "ground_state": {"method": "r²SCAN", "program": "our DFT code", "energy_above_hull_meV_per_atom": 0, "magnetic_order": "none"}, "notes_on_the_results": {"notes": ["The supercell has 112 atoms, and its images lie 10.3 Å apart. In that cell, at one mean-value k-point, away from Γ, VASP relaxed two starting distortions with PBEsol, in which none bound the electron, and then the likeliest of them with r²SCAN. In r²SCAN, at that k-point, the undistorted cell's lowest empty orbital is 63% on O, 21% on Na and 11% on Al, counting only what lies within spheres about the atoms, which would miss much of it if it is s-like.", "No self-trapped electron was found. From the likeliest starting structure it spread too far to count as localised in both functionals, even when the forces that it exerts on the atoms were artificially increased. So the trapping energy is given as 0. A large polaron, wider than the cell, isn't ruled out."]}, "run_times": {"this_property": ["Our DFT code, r²SCAN single point (56 atoms, 16 k-points): 35 s on 4 vCPUs (AMD EPYC).", "Our DFT code, r²SCAN DFPT Γ-point phonons, permittivity and Born charges with their ground state (56 atoms, 16 k-points, further k-points of its own for the field's response): 3.6 min on 16 vCPUs (AMD EPYC)."]}}